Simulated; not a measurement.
{"property": "capture of carriers at a defect's level", "host": "α-quartz SiO₂", "formula": "SiO2", "space_group": "P3_221", "defect": "S on a site of O next to an interstitial H", "symbol": "S_O–H_i", "level": "(+2/+1)", "method": "Every value is calculated by DFT, and not measured, in our plane-wave PAW DFT code. Each is under its method's name: the screened hybrid HSE06; DD-r²SCAN, which is r²SCAN with a share of 1/ε∞ = 0.417 of unscreened exact exchange; the middle-range hybrid HISS; or plain r²SCAN, whose gap is too narrow. The cell has 144 sites, on r²SCAN's lattice, with one mean-value k-point and smooth cutoffs centred on 510 eV (HSE06 and HISS) and 540 eV (DD-r²SCAN and r²SCAN). Each charge's start came from a search of many sites, shapes and spins in r²SCAN and HSE06, on an earlier build. HSE06 relaxed those starts. To find two states that a downhill path joins, one charge's structure is then given the other charge and relaxed. Each method relaxed both states at those spins, and followed each along the line through the minima, with closed shells kept unpolarised. Lower electronic states were searched for at both minima's structures, and not at the other points. The points take a looser SCF tolerance than the default, which moved a test's energy by under 0.2 meV. Where the carrier leaves its orbital on the defect, the difference of the two curves is extended as a straight line. Levels have Kumagai and Oba's correction (Phys. Rev. B 89, 195205), and count from that method's own band edges. The ions beyond the cell are added, as a second vibration that a point charge displaces, to the relaxation energies, Huang–Rhys factors, light, barriers and cross-sections. Cross-sections follow Alkauskas, Yan and Van de Walle (Phys. Rev. B 90, 075202), on each method's anharmonic curves. All take HSE06's electron–phonon coupling with the bands within 26 meV of the edge, uncorrected for the cell's charge, and a point charge's Sommerfeld factor at HSE06's harmonic mean mass. That analysis is by our own code. There is no spin–orbit coupling, dispersion term, vibrational entropy or narrowing of the gap by vibrations.", "lab_check": {"result": "This kind missed most of the marks that were set before it was compared with measurements. Only its levels passed. The figures are HSE06's, mostly for Si, Ge and GaN, and no gate oxide or silicon nitride was checked.", "levels": "Passed in HSE06 and DD-r²SCAN, and missed in the other two. 55 of 57 were found, and missed by 0.13 eV on average (10% of the gap), and by up to 0.67. DD-r²SCAN's missed by 0.13, HISS's by 0.18 and r²SCAN's by 0.28. Differences within a host missed by 0.14 eV, which is 90% of their mean size, though those over 0.2 eV had the right sign in 93% of pairs. The only three in oxides (Ga₂O₃ and ZnO) were all about 0.4 eV too shallow (34 to 71% of their depth). HSE06's gaps of GaN and AlN are 8% too narrow, and the other hybrids' 5 to 16% too wide. Oxides' gaps may be further off.", "relaxation_energies": "Missed. 20 were too large by 0.17 eV on average (53% of the measured mean), as an offset and not a factor, and the other hybrids' were larger still. In GaN about 0.07 eV of that comes from how the measured ones are defined. Changes within a host were good to 28%, and those over 0.1 eV had the right sign in 96% of pairs. Ten phonon energies were 37% too low, largely as they leave out the ions beyond the cell.", "light": "Missed. All 16 energies were too low, by 0.45 eV on average (17%; DD-r²SCAN's missed by 12% and HISS's by 11%) and by up to 1.3 in ZnO, though changes over 0.2 eV within a host all had the right sign. Ten widths in GaN were within 11% on average, but their order was unreliable.", "cross_sections": "Missed badly. 30 of 44 got a value. The 16 that release under three times their relaxation energy were off by a median factor of 10, and by up to 10⁵. The other 14 were off by a median factor of about 6,000, and by up to 10¹⁰ or more, nearly all too low, as were all 7 at attractive centres.", "barriers": "Missed. The cross-sections' own had a value for only 11, which missed by 0.02 eV on average, or as much as their size. Of the 16 classical barriers on the curves, 8 were under 0.1 eV, and the rest were 0.12 to 2.3 eV. So a high barrier or a small cross-section here doesn't show that the real capture is slow."}, "known_error": "A random sample, of 69 levels of 25 defects, was repeated in HSE06 in a cell about twice as large, at one k-point. In gaps over 2 eV the levels moved by 0.3% of the gap on average, the relaxation energies by 1.5% of their mean and the barriers by 5% of theirs. In narrower gaps those were 1.3%, 7% and 27%, the last mostly in a few cases. Cross-sections typically moved under twofold, but at worst by over 10⁵ (in Ge). By the later, fuller set of those repeats, about one in nine distances between the minima, and one in seven Huang–Rhys factors, moved by 10% or more. Searching 26 crossings in all coordinates changed their barriers by about 20% of their mean, and lowered 5 by over 0.1 eV. In a small cell, VASP's HSE06 repeated 172 sums of the two relaxation energies to 0.3% of their mean in the wider gaps, and to 0.5% in the narrower. In one more it ended in another electronic state, and was 55% higher. A barrier that rests on an extended curve is rough. Searching 61 defects again, with three times the random moves, found a lower state at 7 of their 183 stable charges (4%).", "definitions": "Q is the mass-weighted distance along the straight line from the higher charge's minimum (x = 0) to the lower's (x = 1). A charge's relaxation energy is its energy at the other's structure above its own minimum. Its phonon energy is from the cell's curvature along Q about that minimum, and its Huang–Rhys factor counts the phonons in its relaxation. A barrier on the curves is the least classical energy at which the two states meet, with the carrier at its band's edge. Tunnelling or a crossing off the line can make a real activation energy far lower, and a repulsive centre's field adds to it. Marcus's is (released − λ)²/4λ, for the mean relaxation energy λ, where the two are within twofold. A capture is inverted if it releases more than the final charge's relaxation energy. Light's energies are vertical ones, between the level and that band's edge. They're given where they lie in the gap and both charges keep the carrier on the defect, and don't show that it glows. A width is at half height, for a Gaussian. It takes one vibration along the line for all those in the cell, and so is narrower than they would give wherever soft and stiff ones both take part. A cross-section is for direct capture by many phonons alone, into one final structure, and is the coefficient over √(3kT/m), with the density-of-states mass. It leaves out capture through excited or hydrogen-like states, other vibrations, Auger capture and light, so a real one can be far larger. The carrier is taken to be in its band, though many oxides trap holes by themselves. A host's atom between the sites, with an empty site beside it, has sometimes just swung aside by about 1 Å, with its bonds whole. A small v is a vacancy.", "notes_with_values_in_HSE06_unless_they_name_another_method": ["Some of these results are doubtful; see the notes after them."], "band_gap_eV": {"HSE06": 7.82, "DD-r²SCAN": 10.58, "HISS": 8.97, "r²SCAN": 6.61}, "level_above_valence_band_eV": {"HSE06": 0.26, "DD-r²SCAN": 1.9, "HISS": 0.9, "r²SCAN": -0.48}, "distance_between_the_minima_u½Å": {"HSE06": 2.84, "DD-r²SCAN": 2.94, "HISS": 2.92, "r²SCAN": 2.62}, "longest_move_of_an_atom_Å": {"HSE06": 0.21, "DD-r²SCAN": 0.23, "HISS": 0.22, "r²SCAN": 0.22}, "part_of_each_relaxation_energy_from_ions_beyond_the_cell_eV": 0.33, "states": [{"charge": 2, "net_spin_μB": 1, "structure_in_HSE06": "One S lies 0.47 Å from a 2-fold site of O, with 1 H at 2.02 Å, 2 Si at 2.19 to 2.21 Å and 2 O at 2.79 to 2.83 Å. One H lies between the sites, with 1 O at 0.99 Å. Those two atoms are 2.02 Å apart.", "relaxation_is_a_rough_one_from_an_extended_curve_in": "r²SCAN", "relaxation_energy_eV": {"HSE06": 1.07, "DD-r²SCAN": 1.25, "HISS": 1.22, "r²SCAN": 0.85}, "phonon_energy_meV": {"HSE06": 29, "DD-r²SCAN": 30, "HISS": 30, "r²SCAN": 27}, "Huang_Rhys_factor": {"HSE06": 28.0, "DD-r²SCAN": 33.0, "HISS": 33.0, "r²SCAN": 22.0}}, {"charge": 1, "net_spin_μB": 0, "structure_in_HSE06": "One S lies 0.57 Å from a 2-fold site of O, with 1 H at 1.84 Å and 2 Si at 2.10 to 2.12 Å. One H lies between the sites, with 1 O at 1.05 Å. Those two atoms are 1.84 Å apart.", "relaxation_energy_eV": {"HSE06": 1.18, "DD-r²SCAN": 1.29, "HISS": 1.27, "r²SCAN": 1.05}, "phonon_energy_meV": {"HSE06": 30, "DD-r²SCAN": 31, "HISS": 31, "r²SCAN": 30}, "Huang_Rhys_factor": {"HSE06": 31.0, "DD-r²SCAN": 33.0, "HISS": 33.0, "r²SCAN": 27.0}}], "electron_capture": {"reaction": "S_O–H_i(+2) + e⁻ → S_O–H_i(+1)", "centre": "attractive", "energy_released_eV": {"HSE06": 7.56, "DD-r²SCAN": 8.68, "HISS": 8.08, "r²SCAN": 7.09}, "barrier_on_the_curves_eV": {"HSE06": "over 2.5", "DD-r²SCAN": "over 2.5", "HISS": "over 2.5", "r²SCAN": "over 2.5"}, "Marcus's_barrier_eV": {"HSE06": "over 2.5", "DD-r²SCAN": "over 2.5", "HISS": "over 2.5", "r²SCAN": "over 2.5"}, "emitted_light_eV": {"HSE06": 6.37, "DD-r²SCAN": 7.39, "HISS": 6.8, "r²SCAN": 6.03}, "its_width_at_0_K_eV": {"HSE06": 0.61, "DD-r²SCAN": 0.62, "HISS": 0.62, "r²SCAN": 0.6}, "absorbed_light_that_frees_the_carrier_eV": {"DD-r²SCAN": 9.93}, "doubts_on_the_cross_section": "In HSE06 the capture releases over three times its relaxation energy, where one vibration gives far too little, and other routes usually take over. An attractive centre often captures much faster through its hydrogen-like states.", "direct_multiphonon_cross_section_at_300_K_cm²": {"HSE06": "under 1e-24", "DD-r²SCAN": "under 1e-24", "HISS": "under 1e-24", "r²SCAN": "under 1e-24"}, "in_HSE06": {"coupling_eV_per_u½Å": 0.044, "coupling_taken_at": "S_O–H_i(+1)", "Sommerfeld_factor_at_300_K": 51.0}}, "hole_capture": {"reaction": "S_O–H_i(+1) + h⁺ → S_O–H_i(+2)", "centre": "repulsive", "energy_released_eV": {"HSE06": 0.26, "DD-r²SCAN": 1.9, "HISS": 0.9, "r²SCAN": -0.48}, "barrier_on_the_curves_eV": {"HISS": 0.02}, "Marcus's_barrier_eV": {"HSE06": 0.17, "DD-r²SCAN": 0.08, "HISS": 0.02, "r²SCAN": 0.54}, "emitted_light_eV": {"DD-r²SCAN": 0.65}, "absorbed_light_that_frees_the_carrier_eV": {"HSE06": 1.45, "DD-r²SCAN": 3.19, "HISS": 2.17, "r²SCAN": 0.57}, "doubts_on_the_cross_section": "A point charge overstates the repulsion of so heavy or weakly screened a carrier.", "direct_multiphonon_cross_section_at_300_K_cm²": {"HSE06": "under 1e-24", "DD-r²SCAN": "under 1e-24", "HISS": "under 1e-24", "r²SCAN": "under 1e-24"}, "in_HSE06": {"coupling_eV_per_u½Å": 0.0069, "coupling_taken_at": "S_O–H_i(+2)", "Sommerfeld_factor_at_300_K": 4.2e-10}}, "agreement_between_methods": {"the_level_lies": {"in the gap's lower half": "HSE06, DD-r²SCAN and HISS", "outside the gap": "r²SCAN"}, "the_lower_barrier_on_the_curves_is": {"the hole's": "HSE06, DD-r²SCAN, HISS and r²SCAN"}, "the_electron's_capture_is": {"inverted": "HSE06, DD-r²SCAN, HISS and r²SCAN"}, "the_hole's_capture_is": {"not inverted": "HSE06, HISS and r²SCAN", "inverted": "DD-r²SCAN"}, "range_of_λ_among_the_hybrids_as_percent_of_its_mean": 11}, "atoms_in_HSE06": {"orbital_that_takes_the_carrier": "By Löwdin's projections at x = 0.5 and one k-point, which can make like atoms differ, it has 75% on S1 (mostly p), and 0% on the half of the atoms that is furthest from the defect.", "bonds_and_near_distances_that_change_most_Å_from_+2_to_+1": ["Si2–S1 2.210 → 2.118", "Si1–S1 2.193 → 2.105", "O1–H1 0.989 → 1.048", "Si2–O3 1.578 → 1.604", "Si1–O4 1.572 → 1.596", "Si3–O2 1.638 → 1.615"], "columns": "atom | place at x = 0, in Å from the defect's middle | move to x = 1, in Å | moments at x = 0 and 1, in μB | Bader charges likewise", "nearest_atoms": ["S1 | 0.04 0.99 0.19 | 0.07 -0.04 0.19 | 0.76 0.00 | -0.76 -1.40", "H1 | -0.04 -0.99 -0.19 | -0.06 0.17 0.10 | 0.01 0.00 | 0.63 0.61", "O1 | -0.15 -1.98 -0.22 | -0.02 0.12 0.05 | 0.00 0.00 | -1.52 -1.55", "Si1 | -1.86 1.78 0.94 | 0.08 -0.04 -0.07 | 0.03 0.00 | 3.27 3.25", "Si2 | 1.27 2.14 -1.25 | -0.12 -0.13 0.11 | 0.02 0.00 | 3.27 3.25", "O2 | 1.22 0.98 -2.35 | -0.02 0.01 -0.04 | 0.04 0.00 | -1.65 -1.68", "O3 | 2.58 2.33 -0.40 | -0.01 -0.09 -0.05 | 0.01 0.00 | -1.66 -1.67", "O4 | -1.51 2.84 2.04 | -0.07 0.02 -0.06 | 0.01 0.00 | -1.66 -1.67", "O5 | 1.03 0.84 3.20 | 0.05 -0.08 0.12 | 0.02 0.00 | -1.66 -1.68", "Si3 | 2.06 -0.32 -2.91 | -0.01 0.03 -0.01 | 0.00 0.00 | 3.35 3.35"]}, "curves_in_HSE06": {"columns": "x | Q in u½Å | the cell's energy in eV above its own minimum, of S_O–H_i(+2) | of S_O–H_i(+1). Brackets mark a point that the curve leaves out, as one charge's electrons are changing their state there or before it, and a dash one that wasn't obtained.", "points": ["-1.77 | -5.02 | 2.604 | 6.194", "-1.30 | -3.71 | 1.404 | 4.342", "-0.86 | -2.45 | 0.604 | 2.865", "-0.42 | -1.20 | 0.144 | 1.700", "0.00 | 0.00 | 0.000 | 0.853", "0.25 | 0.71 | 0.049 | 0.484", "0.50 | 1.42 | 0.195 | 0.217", "0.75 | 2.13 | 0.430 | 0.055", "1.00 | 2.84 | 0.739 | 0.000", "1.40 | 3.98 | (1.271) | 0.144", "1.81 | 5.16 | – | 0.605", "2.23 | 6.35 | – | 1.404", "2.67 | 7.59 | – | 2.603"]}, "host_crystal": {"primitive_cell_Å": ["4.9192 0.0000 0.0000", "-2.4596 4.2602 0.0000", "0.0000 0.0000 5.4160"], "supercell_matrix": [[-2, 1, 0], [-2, -3, 0], [2, 1, 2]], "nearest_image_Å": 13, "means_over_directions_in_r²SCAN": {"optical_permittivity": 2.4, "static_permittivity": 4.5, "mean_longitudinal_optical_phonon_meV": 124}, "masses_of_one_band_and_valley_in_HSE06": {"electron": {"density_of_states": 0.49, "harmonic_mean": 0.49}, "hole": {"density_of_states": 4.2, "harmonic_mean": 3.0}}}, "notes_on_the_results": {"notes_with_values_in_HSE06_unless_they_name_another_method": ["The search for starts, in HSE06 or r²SCAN, met a state a little under its own lowest S_O–H_i(+2), at this charge or another, in which the host had rearranged further or another defect had formed. That state wasn't taken as a start.", "This S_O–H_i(+1) lies 0.09 eV above the lowest that was found at that charge, and so is metastable. The level between the two charges' lowest states is at 0.17 eV from the valence band's edge.", "In the search for starts this pair at +2 lay above its separated parts at every Fermi level, so there it isn't bound, and would last only while they can't move.", "In r²SCAN the level lies outside the gap, so one of the two charges would give up its carrier to a band.", "A level that involves a strongly relaxed state can depend on the cell. "]}, "run_times": ["HSE06 relaxation and search for lower electronic states in our DFT code, 4 runs (145 atoms): 19 to 36 s each on one H100.", "HSE06 in our DFT code: both charges' relaxations, the points of both curves, and the searches for lower electronic states (145 atoms): 138 s on one H100.", "HSE06 relaxation of the perfect supercell, and band edges in the primitive cell, in our DFT code (144 atoms): 15 s on one H200.", "HSE06 electron–phonon couplings with the band edges in our DFT code (145 atoms): 110 s on one H100.", "DD-r²SCAN in our DFT code: both charges' relaxations, the points of both curves, and the searches for lower electronic states (145 atoms): 192 s on one H100.", "DD-r²SCAN relaxation of the perfect supercell, and band edges in the primitive cell, in our DFT code (144 atoms): 14 s on one H200.", "HISS in our DFT code: both charges' relaxations, the points of both curves, and the searches for lower electronic states (145 atoms): 166 s on one H100.", "HISS relaxation of the perfect supercell, and band edges in the primitive cell, in our DFT code (144 atoms): 24 s on one H200.", "r²SCAN in our DFT code: both charges' relaxations, the points of both curves, and the searches for lower electronic states (145 atoms): 560 s on 32 vCPUs (AMD EPYC 9755).", "r²SCAN relaxation of the perfect supercell, and band edges in the primitive cell, in our DFT code (144 atoms): 10 s on 32 vCPUs (AMD EPYC)."]}